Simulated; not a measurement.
{"property": "capture of carriers at a defect's level", "host": "wurtzite AlN", "formula": "AlN", "space_group": "P6_3mc", "defect": "Y on a site of Al next to an interstitial N", "symbol": "Y_Al–N_i", "level": "(-1/-2)", "method": "Every value is calculated by DFT, and not measured, in our plane-wave PAW DFT code. Each is under its method's name: the screened hybrid HSE06; DD-r²SCAN, which is r²SCAN with a share of 1/ε∞ = 0.236 of unscreened exact exchange; the middle-range hybrid HISS; or plain r²SCAN, whose gap is too narrow. The cell has 160 sites, on r²SCAN's lattice, with one mean-value k-point and smooth cutoffs centred on 480 eV (HSE06 and HISS) and 510 eV (DD-r²SCAN and r²SCAN). Each charge's start came from a search of many sites, shapes and spins in r²SCAN and HSE06, on an earlier build. HSE06 relaxed those starts. To find two states that a downhill path joins, one charge's structure is then given the other charge and relaxed. Each method relaxed both states at those spins, and followed each along the line through the minima, with closed shells kept unpolarised. Lower electronic states were searched for at both minima's structures, and not at the other points. The points take a looser SCF tolerance than the default, which moved a test's energy by under 0.2 meV. Where the carrier leaves its orbital on the defect, the difference of the two curves is extended as a straight line. Levels have Kumagai and Oba's correction (Phys. Rev. B 89, 195205), and count from that method's own band edges. The ions beyond the cell are added, as a second vibration that a point charge displaces, to the relaxation energies, Huang–Rhys factors, light, barriers and cross-sections. Cross-sections follow Alkauskas, Yan and Van de Walle (Phys. Rev. B 90, 075202), on each method's anharmonic curves. All take HSE06's electron–phonon coupling with the bands within 26 meV of the edge, uncorrected for the cell's charge, and a point charge's Sommerfeld factor at HSE06's harmonic mean mass. That analysis is by our own code. There is no spin–orbit coupling, dispersion term, vibrational entropy or narrowing of the gap by vibrations.", "lab_check": {"result": "This kind missed most of the marks that were set before it was compared with measurements. Only its levels passed. The figures are HSE06's, mostly for Si, Ge and GaN, and no gate oxide or silicon nitride was checked.", "levels": "Passed in HSE06 and DD-r²SCAN, and missed in the other two. 55 of 57 were found, and missed by 0.13 eV on average (10% of the gap), and by up to 0.67. DD-r²SCAN's missed by 0.13, HISS's by 0.18 and r²SCAN's by 0.28. Differences within a host missed by 0.14 eV, which is 90% of their mean size, though those over 0.2 eV had the right sign in 93% of pairs. The only three in oxides (Ga₂O₃ and ZnO) were all about 0.4 eV too shallow (34 to 71% of their depth). HSE06's gaps of GaN and AlN are 8% too narrow, and the other hybrids' 5 to 16% too wide. Oxides' gaps may be further off.", "relaxation_energies": "Missed. 20 were too large by 0.17 eV on average (53% of the measured mean), as an offset and not a factor, and the other hybrids' were larger still. In GaN about 0.07 eV of that comes from how the measured ones are defined. Changes within a host were good to 28%, and those over 0.1 eV had the right sign in 96% of pairs. Ten phonon energies were 37% too low, largely as they leave out the ions beyond the cell.", "light": "Missed. All 16 energies were too low, by 0.45 eV on average (17%; DD-r²SCAN's missed by 12% and HISS's by 11%) and by up to 1.3 in ZnO, though changes over 0.2 eV within a host all had the right sign. Ten widths in GaN were within 11% on average, but their order was unreliable.", "cross_sections": "Missed badly. 30 of 44 got a value. The 16 that release under three times their relaxation energy were off by a median factor of 10, and by up to 10⁵. The other 14 were off by a median factor of about 6,000, and by up to 10¹⁰ or more, nearly all too low, as were all 7 at attractive centres.", "barriers": "Missed. The cross-sections' own had a value for only 11, which missed by 0.02 eV on average, or as much as their size. Of the 16 classical barriers on the curves, 8 were under 0.1 eV, and the rest were 0.12 to 2.3 eV. So a high barrier or a small cross-section here doesn't show that the real capture is slow."}, "known_error": "A random sample, of 69 levels of 25 defects, was repeated in HSE06 in a cell about twice as large, at one k-point. In gaps over 2 eV the levels moved by 0.3% of the gap on average, the relaxation energies by 1.5% of their mean and the barriers by 5% of theirs. In narrower gaps those were 1.3%, 7% and 27%, the last mostly in a few cases. Cross-sections typically moved under twofold, but at worst by over 10⁵ (in Ge). By the later, fuller set of those repeats, about one in nine distances between the minima, and one in seven Huang–Rhys factors, moved by 10% or more. Searching 26 crossings in all coordinates changed their barriers by about 20% of their mean, and lowered 5 by over 0.1 eV. In a small cell, VASP's HSE06 repeated 172 sums of the two relaxation energies to 0.3% of their mean in the wider gaps, and to 0.5% in the narrower. In one more it ended in another electronic state, and was 55% higher. A barrier that rests on an extended curve is rough. Searching 61 defects again, with three times the random moves, found a lower state at 7 of their 183 stable charges (4%).", "definitions": "Q is the mass-weighted distance along the straight line from the higher charge's minimum (x = 0) to the lower's (x = 1). A charge's relaxation energy is its energy at the other's structure above its own minimum. Its phonon energy is from the cell's curvature along Q about that minimum, and its Huang–Rhys factor counts the phonons in its relaxation. A barrier on the curves is the least classical energy at which the two states meet, with the carrier at its band's edge. Tunnelling or a crossing off the line can make a real activation energy far lower, and a repulsive centre's field adds to it. Marcus's is (released − λ)²/4λ, for the mean relaxation energy λ, where the two are within twofold. A capture is inverted if it releases more than the final charge's relaxation energy. Light's energies are vertical ones, between the level and that band's edge. They're given where they lie in the gap and both charges keep the carrier on the defect, and don't show that it glows. A width is at half height, for a Gaussian. It takes one vibration along the line for all those in the cell, and so is narrower than they would give wherever soft and stiff ones both take part. A cross-section is for direct capture by many phonons alone, into one final structure, and is the coefficient over √(3kT/m), with the density-of-states mass. It leaves out capture through excited or hydrogen-like states, other vibrations, Auger capture and light, so a real one can be far larger. The carrier is taken to be in its band, though many oxides trap holes by themselves. A host's atom between the sites, with an empty site beside it, has sometimes just swung aside by about 1 Å, with its bonds whole. A small v is a vacancy.", "notes_with_values_in_HSE06_unless_they_name_another_method": ["Some of these results are doubtful; see the notes after them."], "band_gap_eV": {"HSE06": 5.59, "DD-r²SCAN": 6.65, "HISS": 6.62, "r²SCAN": 4.91}, "level_above_valence_band_eV": {"HSE06": 5.31, "DD-r²SCAN": 5.77, "HISS": 5.94, "r²SCAN": 4.58}, "distance_between_the_minima_u½Å": {"HSE06": 2.3, "DD-r²SCAN": 2.26, "HISS": 2.27, "r²SCAN": 2.26}, "longest_move_of_an_atom_Å": {"HSE06": 0.45, "DD-r²SCAN": 0.44, "HISS": 0.44, "r²SCAN": 0.44}, "part_of_each_relaxation_energy_from_ions_beyond_the_cell_eV": 0.2, "states": [{"charge": -1, "net_spin_μB": 0, "structure_in_HSE06": "One Y lies on a 4-fold site of Al, with 5 N at 2.16 to 2.72 Å. One N lies 0.80 Å from a 4-fold site of N, with 1 N at 1.51 Å, 3 Al at 1.81 to 1.93 Å and 1 Y at 2.72 Å. Those two atoms are 2.72 Å apart. Of the host's other atoms, these have drawn together: Al–N from 3.08 to 2.19 Å. Of the host's other atoms, these have drawn apart: Al–N from 1.90 to 2.91 Å.", "relaxation_energy_eV": {"HSE06": 2.63, "DD-r²SCAN": 2.71, "HISS": 2.94, "r²SCAN": 2.35}, "phonon_energy_meV": {"HSE06": 83, "DD-r²SCAN": 85, "HISS": 90, "r²SCAN": 79}, "Huang_Rhys_factor": {"HSE06": 31.0, "DD-r²SCAN": 31.0, "HISS": 32.0, "r²SCAN": 29.0}}, {"charge": -2, "net_spin_μB": 1, "structure_in_HSE06": "One N lies between the sites, with 3 Al at 1.78 to 1.96 Å, 1 N at 2.08 Å and 1 Y at 2.34 Å. One Y lies on a 4-fold site of Al, with 5 N at 2.18 to 2.34 Å. Those two atoms are 2.34 Å apart. Of the host's other atoms, these have drawn together: Al–N from 3.08 to 1.99 Å. Of the host's other atoms, these have drawn apart: Al–N from 1.90 to 3.10 Å.", "relaxation_is_a_rough_one_from_an_extended_curve_in": "HSE06, DD-r²SCAN, HISS and r²SCAN", "relaxation_energy_eV": {"HSE06": 2.83, "DD-r²SCAN": 3.0, "HISS": 3.19, "r²SCAN": 2.64}, "phonon_energy_meV": {"HSE06": 67, "DD-r²SCAN": 69, "HISS": 71, "r²SCAN": 66}, "Huang_Rhys_factor": {"HSE06": 41.0, "DD-r²SCAN": 42.0, "HISS": 44.0, "r²SCAN": 39.0}}], "electron_capture": {"reaction": "Y_Al–N_i(-1) + e⁻ → Y_Al–N_i(-2)", "centre": "repulsive", "energy_released_eV": {"HSE06": 0.28, "DD-r²SCAN": 0.87, "HISS": 0.68, "r²SCAN": 0.33}, "barrier_rests_on_an_extended_curve_in": "HSE06, DD-r²SCAN, HISS and r²SCAN", "Marcus's_barrier_eV": {"HSE06": 0.55, "DD-r²SCAN": 0.34, "HISS": 0.46, "r²SCAN": 0.47}, "absorbed_light_that_frees_the_carrier_eV": {"HSE06": 2.91, "DD-r²SCAN": 3.58, "HISS": 3.62, "r²SCAN": 2.67}, "direct_multiphonon_cross_section_at_300_K_cm²": {"HSE06": "under 1e-24", "DD-r²SCAN": 1.1e-23, "HISS": "under 1e-24", "r²SCAN": "under 1e-24"}, "in_HSE06": {"coupling_eV_per_u½Å": 0.022, "coupling_taken_at": "Y_Al–N_i(-2)", "Sommerfeld_factor_at_300_K": 0.0077}}, "hole_capture": {"reaction": "Y_Al–N_i(-2) + h⁺ → Y_Al–N_i(-1)", "centre": "attractive", "energy_released_eV": {"HSE06": 5.31, "DD-r²SCAN": 5.77, "HISS": 5.94, "r²SCAN": 4.58}, "barrier_rests_on_an_extended_curve_in": "r²SCAN", "barrier_on_the_curves_eV": {"DD-r²SCAN": "not found, as too few points count", "HISS": "not found, as too few points count"}, "Marcus's_barrier_eV": {"HSE06": 0.61, "DD-r²SCAN": 0.75, "HISS": 0.68, "r²SCAN": 0.44}, "emitted_light_eV": {"HSE06": 2.68, "DD-r²SCAN": 3.07, "HISS": 3.0, "r²SCAN": 2.23}, "its_width_at_0_K_eV": {"HSE06": 0.78, "DD-r²SCAN": 0.81, "HISS": 0.85, "r²SCAN": 0.72}, "doubts_on_the_cross_section": "An attractive centre often captures much faster through its hydrogen-like states.", "direct_multiphonon_cross_section_at_300_K_cm²": {"HSE06": "under 1e-24", "r²SCAN": 2.9e-23}, "in_HSE06": {"coupling_eV_per_u½Å": 0.023, "coupling_taken_at": "Y_Al–N_i(-2)", "Sommerfeld_factor_at_300_K": 32.0}}, "agreement_between_methods": {"the_level_lies": {"in the gap's upper half": "HSE06, DD-r²SCAN, HISS and r²SCAN"}, "the_lower_barrier_on_the_curves_is": {"the electron's": "HSE06 and r²SCAN"}, "the_electron's_capture_is": {"not inverted": "HSE06, DD-r²SCAN, HISS and r²SCAN"}, "the_hole's_capture_is": {"inverted": "HSE06, DD-r²SCAN, HISS and r²SCAN"}, "range_of_λ_among_the_hybrids_as_percent_of_its_mean": 11}, "atoms_in_HSE06": {"orbital_that_takes_the_carrier": "By Löwdin's projections at x = 0.5 and one k-point, which can make like atoms differ, it has 36% on N2 (mostly p), 30% on N1 (mostly p) and 9% on Y1 (mostly d), and 2% on the half of the atoms that is furthest from the defect.", "bonds_and_near_distances_that_change_most_Å_from_-1_to_-2": ["N2–N1 1.511 → 2.078", "N1–Y1 2.724 → 2.337", "Al5–N2 2.189 → 1.988", "Al2–N7 1.939 → 1.999", "Al4–N9 1.874 → 1.931", "Al2–N2 1.948 → 1.892"], "columns": "atom | place at x = 0, in Å from the defect's middle | move to x = 1, in Å | moments at x = 0 and 1, in μB | Bader charges likewise", "nearest_atoms": ["N1 | 0.47 1.09 0.66 | -0.34 -0.20 -0.21 | 0.00 0.33 | -1.65 -2.02", "Y1 | -0.47 -1.09 -0.66 | 0.02 0.00 0.02 | 0.00 0.04 | 2.01 2.00", "N2 | 1.23 1.56 1.88 | -0.01 0.05 0.18 | 0.00 0.39 | -1.71 -2.08", "Al1 | 1.00 1.51 -1.02 | -0.05 -0.03 -0.01 | 0.00 0.02 | 2.48 2.48", "Al2 | -0.57 2.30 1.74 | 0.04 -0.06 -0.03 | 0.00 0.02 | 2.50 2.50", "Al3 | 0.97 -0.33 1.87 | -0.05 0.09 -0.05 | 0.00 0.02 | 2.50 2.50", "N3 | 1.27 -0.22 -1.60 | 0.03 -0.02 -0.04 | 0.00 0.00 | -2.36 -2.36", "N5 | -0.62 -1.30 1.52 | -0.03 -0.04 0.04 | 0.00 0.00 | -2.37 -2.37", "N6 | -0.55 -3.18 -1.39 | 0.01 -0.03 -0.01 | 0.00 0.01 | -2.37 -2.39", "Al4 | -2.16 1.53 -0.75 | 0.09 -0.02 0.06 | 0.00 0.02 | 2.48 2.48", "N7 | -0.64 2.38 3.67 | -0.01 0.01 0.03 | 0.00 0.00 | -2.48 -2.47", "Al5 | 1.00 1.48 4.06 | 0.02 0.02 -0.02 | 0.00 0.03 | 2.50 2.50", "N8 | 2.65 2.44 3.75 | 0.06 0.04 0.05 | 0.00 0.06 | -2.46 -2.45", "N9 | -3.70 2.41 -1.35 | 0.04 -0.02 0.02 | 0.00 0.00 | -2.49 -2.48"]}, "curves_in_HSE06": {"columns": "x | Q in u½Å | the cell's energy in eV above its own minimum, of Y_Al–N_i(-1) | of Y_Al–N_i(-2). Brackets mark a point that the curve leaves out, as one charge's electrons are changing their state there or before it, and a dash one that wasn't obtained.", "points": ["-0.60 | -1.38 | 2.663 | (4.078)", "-0.47 | -1.09 | 1.451 | (2.867)", "-0.34 | -0.77 | 0.639 | (2.055)", "-0.21 | -0.47 | 0.214 | (1.630)", "0.00 | 0.00 | 0.000 | (1.412)", "0.25 | 0.58 | 0.223 | (1.372)", "0.50 | 1.15 | 0.771 | 0.713", "0.75 | 1.73 | 1.528 | 0.180", "1.00 | 2.30 | 2.433 | 0.000", "1.22 | 2.81 | 3.322 | 0.133", "1.47 | 3.38 | 4.413 | 0.590", "1.73 | 3.98 | 5.596 | 1.391", "2.01 | 4.62 | (6.903) | 2.586"]}, "host_crystal": {"primitive_cell_Å": ["3.1071 0.0000 0.0000", "-1.5536 2.6908 0.0000", "0.0000 0.0000 4.9789"], "supercell_matrix": [[-4, 0, 0], [1, -2, 2], [2, 5, 0]], "nearest_image_Å": 12.4, "means_over_directions_in_r²SCAN": {"optical_permittivity": 4.24, "static_permittivity": 8.23, "mean_longitudinal_optical_phonon_meV": 113}, "masses_of_one_band_and_valley_in_HSE06": {"electron": {"density_of_states": 0.3, "harmonic_mean": 0.3}, "hole": {"density_of_states": 1.6, "harmonic_mean": 0.64}}}, "notes_on_the_results": {"notes_with_values_in_HSE06_unless_they_name_another_method": ["This Y_Al–N_i(-1) lies 0.16 eV above the lowest that was found at that charge, and so is metastable. The level between the two charges' lowest states is at 5.47 eV from the valence band's edge.", "In Y_Al–N_i(-1) the parts have moved apart.", "Y_Al–N_i(-2) is never the lowest charge (a negative U), by at least 0.66 eV: -1 and -3 are equal at 4.81 eV from the valence band's edge.", "In HSE06, DD-r²SCAN, HISS and r²SCAN the carrier changes its orbital on the defect between the minima. The curves keep to one orbital, so barriers beyond that change are less sure."]}, "run_times": ["HSE06 relaxation and search for lower electronic states in our DFT code, 4 runs (161 atoms): 15 to 26 s each on one H100.", "HSE06 in our DFT code: both charges' relaxations, the points of both curves, and the searches for lower electronic states (161 atoms): 130 s on one H100.", "HSE06 relaxation of the perfect supercell, and band edges in the primitive cell, in our DFT code (160 atoms): 16 s on one H200.", "HSE06 electron–phonon couplings with the band edges in our DFT code (161 atoms): 63 s on one H100.", "DD-r²SCAN in our DFT code: both charges' relaxations, the points of both curves, and the searches for lower electronic states (161 atoms): 178 s on one H100.", "DD-r²SCAN relaxation of the perfect supercell, and band edges in the primitive cell, in our DFT code (160 atoms): 17 s on one H200.", "HISS in our DFT code: both charges' relaxations, the points of both curves, and the searches for lower electronic states (161 atoms): 174 s on one H100.", "HISS relaxation of the perfect supercell, and band edges in the primitive cell, in our DFT code (160 atoms): 34 s on one H200.", "r²SCAN in our DFT code: both charges' relaxations, the points of both curves, and the searches for lower electronic states (161 atoms): 407 s on 32 vCPUs (Intel Xeon 6975P-C).", "r²SCAN relaxation of the perfect supercell, and band edges in the primitive cell, in our DFT code (160 atoms): 12 s on one H200."]}